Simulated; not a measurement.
{"material": "amorphous SiO₂/largely crystalline HfO₂ with an oxide layer of 50% Ga and 50% Ti", "family": "dipole layers between amorphous silica and largely crystalline hafnia", "design": {"dopant": "Ga", "codopant": "Ti", "share": 50}, "added_cations_1e14_per_cm2": {"Ga": 3.63, "Ti": 3.63}, "method": "Learned potentials made this structure. NEP89 quenched the two films, and PET-MAD relaxed them, and then, with every mass set to 25 u, melted the middle of the stack at 5000 K, held it at 3200 K for 4.5 ps, cooled it to 1400 K in 9 ps and then to 100 K, and relaxed it. r²SCAN at 500 eV (PAW, Γ point, dipole correction) then relaxed it for up to 12 steps, towards 0.12 eV/Å. Atoms tagged 0 stayed where the potentials put them, and those tagged 2 moved as one body. The undoped stacks' and crystalline oxides' values were calculated beforehand in the DFT code, with the same PAW files. A threshold shift is the vacuum step of a blank, which is the same stack with a layer of HfO₂, less this stack's.", "check_against_measurements": "This method missed its check: for six elements, differences between mean shifts were 0.32 V off, where 0.25 was allowed and predicting no change gives 0.44. That supports a large change's direction, and not its size. The other quantities are unchecked. No measured shift was compared for Ga. Measured with Ti alone, in other stacks: about +0.25 V for 1 nm of its oxide (Maeng et al., Applied Physics Letters 96, 082905, 2010).", "limits": "There is no silicon channel, gate metal or fixed charge, and the layer was put at the interface by hand. The potentials have no explicit long-range electrostatics. PET-MAD's energies favour large dipoles more than r²SCAN's do, so it probably exaggerates differences between layers. The slab's free faces can set its gap. The melt's height is fixed by an assumed volume for each oxide, which the added thickness mostly repeats.", "note": "This is one small glass. Its step scatters from glass to glass by 0.6 to 1.2 V, depending on the layer, so only the mean of many is a prediction. A state's shares are as the DFT code divides it among the atoms, and another division would give other shares.", "zero_of_the_shifts": "The blank only adds HfO₂ to HfO₂, which should shift nothing, yet its vacuum step lies 0.26 ± 0.05 V from that of the stack with no layer, for an unknown cause. So the zero of these shifts is unsure by about that much, and those from the blank were mostly more negative than the measured ones.", "threshold_shift_of_all_cells_V": {"mean": 0.102, "standard_error": 0.063, "cells": 127, "mean_from_the_stack_with_no_layer": 0.364}, "r2SCAN": {"vacuum_step_hafnia_less_silica_eV": -1.706, "slab_gap_eV": 3.262, "highest_filled_state_shares": {"O": 0.96, "Si": 0.04, "Hf": 0.0, "Ti": 0.0, "Ga": 0.0}, "lowest_empty_state_shares": {"O": 0.23, "Si": 0.01, "Hf": 0.02, "Ti": 0.72, "Ga": 0.02}, "threshold_shift_V": 0.088, "largest_force_left_eV_per_angstrom": 0.063, "dopants": {"Ga": {"effective_coordination_number": 3.98, "oxygen_bond_angstrom": 1.854, "share_of_its_oxygens_on_Si": 0.43, "share_of_its_oxygens_on_Hf": 0.86}, "Ti": {"effective_coordination_number": 3.81, "oxygen_bond_angstrom": 1.816, "share_of_its_oxygens_on_Si": 0.47, "share_of_its_oxygens_on_Hf": 0.4}}, "Si_O_Si_bridges": 38, "oxygens_on_one_Si": 21, "O_O_bonds": 0}, "structure_from_the_learned_potentials": {"cell_angstrom": [10.5, 10.5, 29.0], "elements": "O O O O Si O Si O O O O O Si O O Si Si Si O Si Si O O O Si O Si O O Si O O O Si O O O O O Si Si O O Si O O O O O Si Si O O O O O O Si Si O Si O O O Si Si O O Si O O Si O O Hf Hf O O O O O O O O O Hf Hf O Hf O Hf Hf Hf Hf O O Hf O Hf O O O O O O O O Hf Hf O Hf Hf Hf O O O Hf O O O O O O Hf O Hf O O O O O O Hf Hf O O O Hf O O O O Hf Hf O Ti O O Ti O O Ga Ti Ga O O Ga O O O Ti O O Ga O O", "tags": "1011000011011110101110010000111011011111000100010111010000001110010100101121121211222112121112222122121112122222112222212112111112122121111222121111111111111111111111", "positions_angstrom": [[3.835, 7.295, 10.861], [8.443, 6.073, 7.9], [4.533, 9.637, 15.386], [5.842, 1.351, 12.039], [9.724, 2.888, 8.381], [2.887, 0.908, 8.085], [4.263, 3.494, 7.053], [10.034, 6.24, 5.89], [0.888, 9.163, 10.154], [5.076, 9.501, 11.456], [4.219, 4.968, 6.386], [8.233, 0.352, 12.046], [3.545, 1.73, 9.412], [5.198, 5.373, 9.741], [2.076, 5.038, 15.59], [7.697, 0.242, 5.911], [1.622, 10.261, 11.124], [8.454, 5.959, 6.266], [0.624, 2.885, 14.33], [2.994, 2.034, 17.758], [5.208, 0.091, 16.475], [3.634, 6.554, 8.248], [2.22, 6.694, 6.084], [0.456, 0.65, 11.795], [1.938, 1.7, 6.999], [7.77, 4.581, 5.676], [6.352, 8.117, 6.17], [4.83, 7.526, 6.026], [7.722, 4.954, 10.171], [5.765, 0.283, 10.746], [8.908, 0.933, 14.872], [3.028, 2.708, 6.297], [8.918, 8.79, 9.048], [9.003, 5.572, 9.361], [8.655, 2.882, 7.193], [9.242, 1.917, 9.599], [5.888, 4.648, 12.093], [4.087, 2.825, 14.66], [2.67, 0.71, 10.441], [10.37, 3.616, 13.032], [7.491, 9.409, 8.554], [9.236, 10.458, 5.467], [0.541, 7.594, 7.984], [5.137, 7.924, 11.631], [6.641, 9.567, 5.438], [3.904, 3.24, 8.645], [10.012, 4.357, 9.016], [6.919, 10.02, 9.922], [6.643, 8.289, 7.753], [3.742, 6.057, 9.752], [6.372, 5.489, 10.825], [4.199, 1.064, 17.31], [7.672, 0.173, 7.545], [9.077, 2.725, 12.64], [0.144, 10.117, 7.752], [0.609, 8.67, 5.583], [5.844, 3.1, 6.882], [0.024, 8.908, 8.832], [0.727, 7.261, 6.384], [7.322, 1.73, 5.358], [2.414, 3.991, 11.451], [3.708, 6.752, 17.311], [2.528, 5.15, 10.324], [1.306, 0.767, 5.827], [0.179, 10.134, 6.122], [9.279, 1.467, 18.577], [0.671, 2.4, 7.8], [9.664, 6.544, 10.494], [3.73, 6.478, 6.65], [7.495, 7.1, 5.624], [5.038, 1.121, 9.607], [7.357, 3.101, 6.265], [7.67, 8.832, 19.334], [2.012, 2.161, 16.431], [7.426, 7.118, 23.214], [9.259, 4.588, 18.353], [9.593, 8.068, 13.374], [8.574, 1.868, 23.641], [0.404, 10.074, 15.24], [8.9, 3.62, 21.828], [5.923, 6.843, 18.401], [10.236, 8.912, 20.014], [3.324, 5.365, 23.639], [0.927, 3.616, 21.636], [0.888, 8.868, 23.594], [1.09, 10.361, 19.551], [4.875, 3.119, 12.702], [8.576, 8.866, 23.642], [5.746, 3.621, 19.387], [6.175, 3.62, 21.629], [7.523, 7.899, 17.624], [0.084, 1.356, 15.944], [1.91, 4.015, 19.641], [7.427, 3.618, 23.215], [3.33, 8.872, 23.638], [6.134, 8.87, 23.583], [4.766, 8.87, 22.108], [7.129, 9.568, 14.099], [10.018, 8.869, 22.119], [3.329, 1.869, 23.637], [8.479, 6.158, 17.577], [3.646, 3.618, 21.821], [10.366, 0.378, 17.868], [7.777, 1.058, 18.846], [2.354, 5.95, 19.613], [3.65, 7.119, 21.828], [2.322, 9.447, 12.344], [4.766, 1.87, 22.108], [7.43, 0.117, 23.215], [0.885, 1.87, 23.596], [10.017, 1.869, 22.12], [2.179, 3.617, 23.218], [1.996, 6.763, 16.313], [1.418, 6.78, 12.334], [8.899, 7.122, 21.823], [6.129, 5.369, 23.586], [2.179, 7.118, 23.219], [6.176, 7.117, 21.627], [0.928, 7.121, 21.635], [4.78, 5.275, 20.031], [3.649, 0.121, 21.821], [3.046, 4.257, 12.934], [6.529, 2.961, 14.012], [2.184, 0.118, 23.22], [2.216, 8.69, 19.238], [4.14, 7.155, 19.355], [5.723, 4.177, 16.991], [10.122, 1.726, 19.954], [5.25, 1.796, 19.953], [0.882, 5.373, 23.587], [2.228, 7.907, 14.743], [8.572, 5.371, 23.638], [4.763, 5.368, 22.11], [6.397, 10.296, 19.533], [6.133, 1.871, 23.582], [4.84, 8.912, 20.011], [10.14, 5.472, 19.984], [0.704, 7.223, 19.479], [7.649, 3.87, 19.185], [8.902, 0.118, 21.829], [0.928, 0.117, 21.639], [6.177, 0.118, 21.629], [7.313, 1.065, 13.708], [10.013, 5.372, 22.114], [8.701, 8.739, 16.205], [10.125, 6.72, 12.307], [6.294, 7.161, 15.765], [6.47, 7.091, 11.262], [9.416, 1.426, 11.341], [2.204, 1.493, 19.064], [3.534, 3.449, 18.402], [5.736, 8.482, 14.628], [9.254, 9.386, 14.698], [2.371, 3.457, 14.866], [6.216, 1.173, 15.758], [9.906, 5.141, 13.243], [5.676, 2.941, 15.657], [4.695, 7.705, 13.212], [0.77, 4.052, 18.181], [6.012, 9.696, 17.554], [2.657, 7.861, 13.049], [0.869, 3.551, 11.712], [3.508, 2.832, 11.017], [5.387, 5.994, 16.838], [0.523, 7.048, 17.534], [9.346, 2.581, 17.351]]}, "structure_after_r2SCAN": {"cell_angstrom": [10.5, 10.5, 29.0], "elements": "O O O O Si O Si O O O O O Si O O Si Si Si O Si Si O O O Si O Si O O Si O O O Si O O O O O Si Si O O Si O O O O O Si Si O O O O O O Si Si O Si O O O Si Si O O Si O O Si O O Hf Hf O O O O O O O O O Hf Hf O Hf O Hf Hf Hf Hf O O Hf O Hf O O O O O O O O Hf Hf O Hf Hf Hf O O O Hf O O O O O O Hf O Hf O O O O O O Hf Hf O O O Hf O O O O Hf Hf O Ti O O Ti O O Ga Ti Ga O O Ga O O O Ti O O Ga O O", "tags": "1011000011011110101110010000111011011111000100010111010000001110010100101121121211222112121112222122121112122222112222212112111112122121111222121111111111111111111111", "positions_angstrom": [[3.841, 7.281, 10.813], [8.443, 6.073, 7.9], [4.561, 9.508, 15.279], [5.848, 1.309, 12.008], [9.724, 2.888, 8.381], [2.887, 0.908, 8.085], [4.263, 3.494, 7.053], [10.034, 6.24, 5.89], [0.89, 9.159, 10.152], [5.062, 9.473, 11.451], [4.219, 4.968, 6.386], [8.229, 0.268, 12.002], [3.547, 1.726, 9.408], [5.205, 5.33, 9.745], [2.108, 4.884, 15.509], [7.697, 0.242, 5.911], [1.621, 10.248, 11.132], [8.454, 5.959, 6.266], [0.654, 2.766, 14.258], [3.022, 1.843, 17.669], [5.242, -0.072, 16.388], [3.634, 6.554, 8.248], [2.22, 6.694, 6.084], [0.452, 0.619, 11.822], [1.938, 1.7, 6.999], [7.77, 4.581, 5.676], [6.352, 8.117, 6.17], [4.83, 7.526, 6.026], [7.732, 4.929, 10.166], [5.746, 0.247, 10.723], [8.94, 0.816, 14.777], [3.028, 2.708, 6.297], [8.919, 8.796, 9.056], [8.998, 5.563, 9.35], [8.655, 2.882, 7.193], [9.247, 1.893, 9.575], [5.928, 4.642, 12.114], [4.128, 2.694, 14.603], [2.642, 0.722, 10.441], [10.414, 3.539, 12.977], [7.491, 9.409, 8.554], [9.236, 10.458, 5.467], [0.541, 7.594, 7.984], [5.138, 7.893, 11.589], [6.641, 9.567, 5.438], [3.904, 3.24, 8.645], [10.012, 4.357, 9.016], [6.906, 9.987, 9.92], [6.643, 8.289, 7.753], [3.754, 6.026, 9.735], [6.385, 5.468, 10.822], [4.231, 0.887, 17.221], [7.672, 0.173, 7.545], [9.106, 2.681, 12.57], [0.144, 10.117, 7.752], [0.609, 8.67, 5.583], [5.844, 3.1, 6.882], [0.024, 8.908, 8.832], [0.727, 7.261, 6.384], [7.322, 1.73, 5.358], [2.468, 3.954, 11.436], [3.703, 6.546, 17.235], [2.55, 5.114, 10.312], [1.306, 0.767, 5.827], [0.179, 10.134, 6.122], [9.313, 1.269, 18.474], [0.671, 2.4, 7.8], [9.672, 6.536, 10.47], [3.73, 6.478, 6.65], [7.495, 7.1, 5.624], [5.023, 1.074, 9.578], [7.357, 3.101, 6.265], [7.69, 8.63, 19.242], [2.047, 1.989, 16.34], [7.456, 6.907, 23.113], [9.282, 4.406, 18.244], [9.615, 7.986, 13.291], [8.604, 1.658, 23.541], [0.416, 9.926, 15.16], [8.93, 3.409, 21.728], [5.926, 6.683, 18.311], [10.272, 8.705, 19.911], [3.354, 5.154, 23.538], [0.956, 3.405, 21.535], [0.917, 8.657, 23.494], [1.115, 10.145, 19.447], [4.931, 3.081, 12.68], [8.605, 8.656, 23.541], [5.792, 3.423, 19.297], [6.205, 3.41, 21.528], [7.537, 7.706, 17.531], [0.112, 1.213, 15.849], [1.958, 3.792, 19.564], [7.456, 3.408, 23.114], [3.36, 8.661, 23.537], [6.164, 8.659, 23.482], [4.796, 8.66, 22.008], [7.139, 9.444, 14.035], [10.048, 8.658, 22.019], [3.359, 1.658, 23.537], [8.459, 5.951, 17.452], [3.675, 3.408, 21.72], [10.402, 0.192, 17.761], [7.813, 0.847, 18.743], [2.376, 5.732, 19.542], [3.68, 6.908, 21.728], [2.334, 9.424, 12.34], [4.795, 1.66, 22.008], [7.459, -0.094, 23.114], [0.915, 1.659, 23.496], [10.047, 1.659, 22.02], [2.209, 3.406, 23.118], [2.0, 6.595, 16.238], [1.467, 6.718, 12.267], [8.928, 6.911, 21.723], [6.159, 5.158, 23.485], [2.209, 6.908, 23.119], [6.206, 6.906, 21.526], [0.958, 6.91, 21.534], [4.817, 5.068, 19.93], [3.679, -0.09, 21.721], [3.103, 4.204, 12.92], [6.576, 2.862, 13.98], [2.214, -0.093, 23.12], [2.24, 8.475, 19.116], [4.151, 6.955, 19.279], [5.746, 4.014, 16.948], [10.149, 1.515, 19.856], [5.282, 1.598, 19.848], [0.911, 5.162, 23.486], [2.252, 7.8, 14.714], [8.602, 5.16, 23.538], [4.793, 5.157, 22.01], [6.424, 10.094, 19.437], [6.163, 1.66, 23.481], [4.864, 8.713, 19.915], [10.123, 5.29, 19.883], [0.732, 7.004, 19.394], [7.699, 3.658, 19.084], [8.932, -0.092, 21.728], [0.958, -0.093, 21.539], [6.207, -0.093, 21.528], [7.309, 0.939, 13.665], [10.043, 5.161, 22.014], [8.714, 8.577, 16.123], [10.172, 6.636, 12.262], [6.288, 6.987, 15.678], [6.478, 7.076, 11.22], [9.405, 1.357, 11.307], [2.239, 1.278, 18.967], [3.561, 3.251, 18.312], [5.767, 8.332, 14.563], [9.26, 9.264, 14.631], [2.404, 3.297, 14.804], [6.252, 1.026, 15.7], [9.976, 5.069, 13.229], [5.712, 2.794, 15.61], [4.696, 7.615, 13.158], [0.791, 3.81, 18.135], [6.039, 9.509, 17.448], [2.666, 7.818, 13.017], [0.931, 3.497, 11.677], [3.568, 2.804, 10.992], [5.394, 5.821, 16.766], [0.517, 6.778, 17.461], [9.368, 2.389, 17.252]]}, "run_times": ["melt and quench of 2 cells with the learned potential PET-MAD, 64 runs (166 atoms): 3,446 to 5,649 s each on 4 vCPUs (AMD EPYC).", "r²SCAN relaxation, 128 runs (166 atoms): 92 to 744 s each on 16 vCPUs (AMD EPYC, Intel Xeon).", "HSE06 single point, 4 runs (166 atoms): 446 to 1,304 s each on 16 vCPUs (AMD EPYC, Intel Xeon)."]}